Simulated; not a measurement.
{"formula": "Zn(NO3)2", "space_group": "Pa-3", "property": "phonon spectrum", "method": {"name": "harmonic phonons by finite displacements in r²SCAN", "program": "The DFT code for the forces and phonopy 4.13 for the interpolation, with our own scripts for the force constants and sums", "known_error": "In our tests of r²SCAN on insulators without moments, the highest optical frequency at Γ, without any longitudinal shift, was typically 1.3% from the measured one (91 crystals) and the entropy at 298 K 1.2% (62), with nine in ten within about 6 and 4%, but one soft polar mode was 30% too low."}, "notes": ["The force constants are from frozen waves at 4 distinct wavevectors, on a superlattice that is at least 14 Å across.", "The LO–TO splitting is from Born charges and ε∞ found by perturbation theory with r²SCAN.", "The optical frequencies at Γ are without the shift of the longitudinal modes.", "The sums over the modes are given whether or not the crystal survives to each temperature, and leave out anharmonicity and thermal expansion.", "An instability between the calculated wavevectors could be missed, as could a weak one to a uniform strain.", "The Debye temperature is that of a Debye spectrum with the same mean frequency, and can lie far from the usual one, which rests on the sound waves.", "The dispersion's lines are in the reciprocal axes of the conventional cell, and run from Γ up to the wave that doubles the primitive cell. A point with * is interpolated, which is least sure for the lowest branches, and can make a real mode imaginary. At ζ = 0 the longitudinal modes have their shift for that direction. Only the lowest and the highest modes are listed, and … stands for the rest.", "The remaining notes are on the crystal's structure and ground state.", "The gap in r²SCAN is typically 20 to 30% too narrow, by our tests."], "caution": "The crystal's structure or ground state is in some doubt; see the notes after the results.", "structure": {"cell": {"a": 7.483}, "sites": [["Zn", "4a", 0, 0, 0], ["N", "8c", 0.3232, 0.3232, 0.3232], ["O", "24d", 0.0561, 0.7081, 0.3173]], "relaxed_in": "r²SCAN", "starting_structure": "a calculated one from the Materials Project"}, "values": {"has_imaginary_modes": false, "highest_frequency_cm-1": 1486, "optical_frequencies_at_gamma_cm-1": [69, 69, 75, 75, 75, 100, 106, 106, 106, 112, 130, 130, 130, 134, 134, 135, 135, 135, 145, 145, 148, 148, 148, 154, 154, 154, 154, 162, 162, 162, 188, 188, 188, 190, 190, 190, 207, 207, 209, 209, 209, 225, 225, 228, 228, 228, 258, 258, 258, 260, 260, 260, 277, 293, 293, 293, 306, 752, 752, 754, 754, 757, 757, 757, 757, 757, 757, 762, 762, 762, 767, 767, 767, 791, 791, 791, 793, 794, 794, 794, 795, 1104, 1104, 1104, 1106, 1106, 1106, 1116, 1118, 1360, 1360, 1378, 1378, 1378, 1401, 1401, 1401, 1429, 1429, 1437, 1437, 1437, 1475, 1475, 1475], "highest_longitudinal_frequency_at_gamma_cm-1": 1478, "frequencies_at_zone_boundary_cm-1": {"M": [48, 48, 48, 48, 84, 84, 84, 84, 102, 102, 102, 102, 121, 121, 121, 121, 133, 133, 133, 133, 143, 143, 143, 143, 153, 153, 153, 153, 164, 164, 164, 164, 172, 172, 172, 172, 190, 190, 190, 190, 204, 204, 204, 204, 232, 232, 232, 232, 257, 257, 257, 257, 275, 275, 275, 275, 289, 289, 289, 289, 753, 753, 753, 753, 758, 758, 758, 758, 759, 759, 759, 759, 764, 764, 764, 764, 792, 792, 792, 792, 794, 794, 794, 794, 1104, 1104, 1104, 1104, 1111, 1111, 1111, 1111, 1385, 1385, 1385, 1385, 1397, 1397, 1397, 1397, 1426, 1426, 1426, 1426, 1483, 1483, 1483, 1483], "R": [52, 52, 52, 52, 56, 56, 56, 56, 121, 121, 121, 121, 124, 124, 124, 124, 136, 136, 136, 136, 146, 146, 146, 146, 148, 148, 148, 148, 159, 159, 159, 159, 165, 165, 165, 165, 185, 185, 185, 185, 218, 218, 218, 218, 226, 226, 226, 226, 248, 248, 248, 248, 272, 272, 272, 272, 297, 297, 297, 297, 754, 754, 754, 754, 758, 758, 758, 758, 760, 760, 760, 760, 762, 762, 762, 762, 792, 792, 792, 792, 794, 794, 794, 794, 1107, 1107, 1107, 1107, 1108, 1108, 1108, 1108, 1385, 1385, 1385, 1385, 1396, 1396, 1396, 1396, 1432, 1432, 1432, 1432, 1482, 1482, 1482, 1482], "X": [53, 53, 59, 59, 80, 80, 88, 88, 98, 98, 106, 106, 110, 110, 120, 120, 124, 124, 138, 138, 141, 141, 146, 146, 154, 154, 155, 155, 162, 162, 164, 164, 166, 166, 182, 182, 186, 186, 193, 193, 214, 214, 218, 218, 223, 223, 242, 242, 253, 253, 256, 256, 268, 268, 277, 277, 286, 286, 293, 293, 752, 752, 754, 754, 755, 755, 756, 756, 761, 761, 761, 761, 764, 764, 766, 766, 792, 792, 792, 792, 794, 794, 794, 794, 1103, 1103, 1104, 1104, 1111, 1111, 1113, 1113, 1368, 1368, 1388, 1388, 1390, 1390, 1414, 1414, 1424, 1424, 1434, 1434, 1476, 1476, 1483, 1483]}, "dispersion_cm-1": {"(ζ, 0, 0)": {"ζ = 0": [0, 0, 0, 69, 69, 75, 75, 81, 100, 106, 106, 106, 112, 130, 130, 130, 134, 134, 135, 135, 145, 145, 147, 148, 148, 148, 154, 154, 154, "…", 1429, 1429, 1436, 1437, 1437, 1475, 1475, 1475, 1478], "ζ = 1/4*": [29, 31, 48, 67, 74, 76, 77, 80, 101, 107, 108, 110, 111, 113, 124, "…", 1436, 1475, 1478, 1480, 1480], "ζ = 1/2": [53, 53, 59, 59, 80, 80, 88, 88, 98, 98, 106, 106, 110, 110, 120, 120, 124, 124, 138, 138, 141, 141, 146, 146, 154, 154, 155, 155, 162, 162, "…", 1414, 1414, 1424, 1424, 1434, 1434, 1476, 1476, 1483, 1483]}, "(ζ, ζ, 0)": {"ζ = 0": [0, 0, 0, 69, 69, 75, 75, 81, 100, 106, 106, 106, 112, 130, 130, 130, 134, 134, 135, 135, 145, 145, 147, 148, 148, 148, 154, 154, 154, "…", 1429, 1429, 1436, 1437, 1437, 1475, 1475, 1475, 1478], "ζ = 1/4*": [25, 42, 65, 68, 68, 73, 83, 85, 100, 103, 105, 109, 115, 116, 123, 124, "…", 1435, 1474, 1479, 1483, 1484], "ζ = 1/2": [48, 48, 48, 48, 84, 84, 84, 84, 102, 102, 102, 102, 121, 121, 121, 121, 133, 133, 133, 133, 143, 143, 143, 143, 153, 153, 153, 153, 164, 164, 164, 164, 172, 172, 172, 172, 190, 190, 190, 190, 204, 204, 204, 204, 232, 232, 232, 232, 257, 257, 257, 257, 275, 275, 275, 275, 289, 289, 289, 289, "…", 1111, 1111, 1111, 1111, 1385, 1385, 1385, 1385, 1397, 1397, 1397, 1397, 1426, 1426, 1426, 1426, 1483, 1483, 1483, 1483]}, "(ζ, ζ, ζ)": {"ζ = 0": [0, 0, 0, 69, 69, 75, 75, 81, 100, 106, 106, 106, 112, 130, 130, 130, 134, 134, 135, 135, 145, 145, 147, 148, 148, 148, 154, 154, 154, "…", 1429, 1429, 1436, 1437, 1437, 1475, 1475, 1475, 1478], "ζ = 1/4*": [36, 36, 64, 64, 65, 80, 80, 87, 98, 106, 106, 116, 116, 117, 120, 123, 123, 127, 135, 138, 138, 144, 144, "…", 1432, 1432, 1433, 1476, 1481, 1481, 1486], "ζ = 1/2": [52, 52, 52, 52, 56, 56, 56, 56, 121, 121, 121, 121, 124, 124, 124, 124, 136, 136, 136, 136, 146, 146, 146, 146, 149, 149, 149, 149, 159, 159, 159, 159, 165, 165, 165, 165, 185, 185, 185, 185, 218, 218, 218, 218, 226, 226, 226, 226, 248, 248, 248, 248, 272, 272, 272, 272, 297, 297, 297, 297, "…", 1108, 1108, 1108, 1108, 1385, 1385, 1385, 1385, 1396, 1396, 1396, 1396, 1432, 1432, 1432, 1432, 1482, 1482, 1482, 1482]}}, "density_of_states": {"bin_width_cm-1": 100, "percent_of_modes": [8, 29, 19, 0, 0, 0, 0, 22, 0, 0, 0, 7, 0, 6, 9]}, "mean_frequency_cm-1": 559, "mean_frequency_by_element_cm-1": {"Zn": 146, "N": 949, "O": 498}, "debye_temperature_of_the_mean_frequency_K": 1073, "widest_gap_cm-1": 445, "branch_groups": [{"branches": 60, "range_cm-1": [0, 306], "kinetic_energy_percent": {"O": 71, "Zn": 20}}, {"branches": 16, "range_cm-1": [751, 767], "kinetic_energy_percent": {"O": 94}}, {"branches": 8, "range_cm-1": [791, 795], "kinetic_energy_percent": {"N": 78, "O": 22}}, {"branches": 8, "range_cm-1": [1103, 1118], "kinetic_energy_percent": {"O": 100}}, {"branches": 12, "range_cm-1": [1360, 1437], "kinetic_energy_percent": {"N": 72, "O": 28}}, {"branches": 4, "range_cm-1": [1473, 1486], "kinetic_energy_percent": {"N": 69, "O": 31}}], "zero_point_energy_meV_per_atom": 104.0, "vibrational_free_energy_meV_per_atom": {"50 K": 104, "100 K": 102, "200 K": 91, "298 K": 75, "600 K": -6, "1000 K": -161}, "vibrational_entropy_J_per_K_mol_atoms": {"50 K": 1.8, "100 K": 6.0, "200 K": 13.4, "298 K": 19.1, "600 K": 31.6, "1000 K": 42.7}, "isochoric_heat_capacity_J_per_K_mol_atoms": {"50 K": 3.7, "100 K": 8.6, "200 K": 12.8, "298 K": 15.4, "600 K": 20.4, "1000 K": 22.9}, "isochoric_specific_heat_at_298_K_J_per_g_K": 0.731, "mean_on_site_force_constant_N_per_m": {"Zn": 111, "N": 953, "O": 399}, "rms_displacement_along_one_axis_at_298_K_Å": {"Zn": 0.119, "N": 0.11, "O": 0.136}, "rms_displacement_along_one_axis_at_0_K_Å": {"Zn": 0.049, "N": 0.055, "O": 0.069}}, "ground_state": {"method": "r²SCAN", "program": "dft", "energy_above_hull_meV_per_atom": 6, "magnetic_order": "none"}, "notes_on_the_results": {"notes": ["The zone's boundary is listed only where a wave doubles the cell. The softest mode there has 50% of its kinetic energy on O, 40% on Zn and 10% on N.", "The remaining notes are on the crystal's structure and ground state.", "The crystal lies 6 meV per atom above another structure of this formula, one built by analogy with a form of CoN₂O₆, in space group R-3."]}, "run_times": {"this_property": ["r²SCAN single point (36 atoms, 32 k-points): 12 s on 4 vCPUs (AMD EPYC).", "r²SCAN single point, 43 runs: from 9 s (36 atoms, 32 k-points) to 32 s (72 atoms, 16 k-points) on 16 vCPUs, summing to 12 min.", "r²SCAN DFPT permittivity and Born charges with their ground state (36 atoms, 3×3×3 k-mesh, further k-points of its own for the field's response): 13 s on 16 vCPUs (AMD EPYC).", "phonopy, phonon spectrum and thermal properties from given force constants (36 atoms): 5 s on 4 vCPUs (AMD EPYC).", "phonopy, phonon density of states from given force constants (36 atoms): 2 s on 4 vCPUs (Intel Xeon).", "phonopy, phonon dispersion from given force constants (36 atoms): 3 s on 4 vCPUs (AMD EPYC).", "Together these used 3.4 vCPU-hours."]}}